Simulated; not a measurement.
{"formula": "In3AsSe6", "space_group": "P-1", "property": "refractive index and optical absorption", "method": {"name": "r²SCAN+rVV10 by independent particles, moved to HSE06's gap, without excitons, local fields, phonons or spin–orbit coupling", "program": "dft", "known_error": "In our tests on 54 crystals with direct gaps over 1.2 eV, it missed the refractive index measured below the gap by 3% on average, while Abbe numbers were about a quarter too high, and absorption near the edge was often only half the measured."}, "notes": ["Local fields, which are strong in a molecule or a molecular ion, would lower the index most along its bonds, and can halve the birefringence.", "The onsets share the error of HSE06's gap. In our tests on 150 semiconductors to which it gave 1 to 4 eV, HSE06 missed the measured gap by 0.3 eV on average, and was up to about 1 eV too narrow in ionic ones.", "Coordinates of k are in the reciprocal axes of the conventional cell."], "caution": "Some of these results are doubtful; see the notes after them.", "structure": {"cell": {"a": 4.043, "b": 11.41, "c": 12.851, "alpha": 108.5, "beta": 92.4, "gamma": 102.27}, "sites": [["In", "2i", 0.0411, 0.1721, 0.1185], ["In", "2i", 0.2369, 0.6769, 0.2775], ["In", "2i", 0.347, 0.6409, 0.6429], ["As", "2i", 0.1261, 0.0899, 0.7663], ["Se", "2i", 0.0459, 0.192, 0.3383], ["Se", "2i", 0.2651, 0.5461, 0.4054], ["Se", "2i", 0.2572, 0.9506, 0.0939], ["Se", "2i", 0.2898, 0.3358, 0.8579], ["Se", "2i", 0.2704, 0.9144, 0.3806], ["Se", "2i", 0.3694, 0.6657, 0.8599]], "relaxed_in": "r²SCAN+rVV10", "starting_structure": "a calculated one from the Alexandria database"}, "values": {"refractive_index_at_long_wavelengths": 2.98, "electronic_permittivity": 8.85, "refractive_index_at_589_nm": 3.73, "refractive_index_at_589_nm_by_polarisation": {"at 43° from c": 3.4, "at 40° from a": 3.72, "at 21° from b": 4.05}, "birefringence_at_long_wavelengths": 0.201, "birefringence_at_589_nm": 0.644, "abbe_number": null, "onset_of_direct_absorption_at_1_per_μm_eV": 2.0, "onset_above_band_gap_eV": 0.59, "onset_of_direct_absorption_at_10_per_μm_eV": 2.23, "direct_absorption_at_589_nm_per_μm": 5.1, "efficiency_of_an_ideal_solar_cell_0.5_μm_thick_by_direct_absorption_percent": 14.9}, "ground_state": {"method": "r²SCAN+rVV10", "program": "dft", "energy_above_hull_meV_per_atom": 35, "magnetic_order": "none"}, "notes_on_the_results": {"notes": ["Every transition is moved up by 0.41 eV, which makes the least direct gap 1.95 eV, as in HSE06. The band gap in HSE06 is 1.41 eV, and without phonons nothing is absorbed between the two.", "The transition across r²SCAN+rVV10's least direct gap, at a point near k = (0.45, −0.59, 0.37), is weak: its Kane energy 2|p|²/m is 0.13 eV, as a mean over polarisations. The first transition at that point whose mean Kane energy is 1 eV or more lies 0.96 eV higher.", "The polarisations' onsets lie close together: their spread, from where one reaches 1 per μm to where all do, is 0.06 eV.", "Up to 9 eV, the mean ε₂, smoothed, has a peak of 13 at 4.2 eV.", "Light of 589 nm lies above the direct gap, so the index there is the real part of a complex one, which we haven't tested and which can change fast with the wavelength. The mean index rises by 0.2280 from 656 to 486 nm, for an Abbe number of 12.0, which doesn't count, since the crystal absorbs at or near those wavelengths.", "Sunlight (AM1.5G) offers 32.4 mA/cm² above the band gap of 1.41 eV, of which a film 500 nm thick on a mirror, with no reflection at its front, absorbs 14.8 by direct transitions. With only the radiative loss of a perfect absorber with that gap, a film's efficiency would be 14.9%. With so indirect a gap a real film also absorbs with a phonon's help, as silicon does, and could be far more efficient.", "The remaining notes are on the crystal's structure and ground state.", "The crystal's relaxation moved far from the starting structure.", "The crystal's strongest bonds, judged by their lengths, formed layers before its relaxation, and now form a three-dimensional network.", "At its size, the gap in r²SCAN+rVV10 is typically 20 to 40% too narrow, by our tests, and can be under half the real one."]}, "run_times": {"this_property": ["HSE06 single point with band energies (20 atoms, 24 k-points, bands at 9 k-points): 63 s on 32 vCPUs (AMD EPYC).", "r²SCAN+rVV10 single point with independent-particle optics, 2 runs (20 atoms, 36 k-points): 41 s (1 k-point for the optics, 37 empty bands) and 11 min (98 empty bands) on 16 vCPUs (AMD EPYC).", "Together these used 3.7 vCPU-hours."]}}